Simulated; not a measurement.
{"formula": "InN", "space_group": "F-43m", "property": "point defect", "of": {"defect": "Zr on In's site"}, "method": {"name": "r²SCAN supercell at one k-point, searched from several starting structures in PBEsol, relaxed in VASP, given its energies by single points in our DFT code, corrected for its size, and set against HSE06's band edges", "program": "VASP 6.6.1 for the supercells' structures, with our DFT code for their energies, our DFT code for the band edges and the permittivity, and pydefect 0.10.1 for the correction", "known_error": "Twenty donors' levels were 0.15 eV from measured ones on average, but the seven deeper than 0.1 eV were 0.4 off and the worst 1.4; formation energies were 0.5 eV off for Schottky and Frenkel pairs, nearly all in halides, and a like calculation of neutral oxygen vacancies was 0.8 eV off; those tests had no host whose gap r²SCAN closes. All those tests but the oxygen vacancies' had VASP's energies for the supercells, and not our DFT code's. The cells weren't relaxed again in our DFT code, which would usually change the energies only slightly."}, "caution": "Some of these results are doubtful; see the notes after them.", "values": {"host_band_gap_eV": 0.47, "stable_charges": [1, 0], "further_charges_may_be_stable": true, "transition_levels": [{"charges": "+1/0", "above_valence_band_eV": 0.46, "below_conduction_band_eV": 0.01, "kind": "shallow donor"}], "formation_energy_with_fermi_level_at_valence_band_top_eV": {"+1": -1.08, "0": -0.61}, "formation_energy_with_fermi_level_in_mid_gap_eV": -0.84, "growth_for_these_energies": {"chemical_potentials_from_elements_at_0_K_eV": {"Zr": -3.98, "In": 0.0}, "in_equilibrium_with": ["elemental In", "solid Zr₃N₄ from the Materials Project"]}}, "structure": {"cell": {"a": 4.999}, "sites": [["In", "4a", 0, 0, 0], ["N", "4c", 0.25, 0.25, 0.25]], "relaxed_in": "r²SCAN", "starting_structure": "a calculated one from the Open Quantum Materials Database"}, "ground_state": {"method": "r²SCAN", "program": "our DFT code", "energy_above_hull_meV_per_atom": 13, "magnetic_order": "none"}, "notes_on_the_results": {"notes": ["Its formation energy is below zero at every Fermi level, so either the crystal takes up this defect in bulk, or a competing phase that would limit it isn't listed.", "Charges from +1 to −1 were calculated, in a supercell of 54 atoms whose images lie 10.6 Å apart. There, at one mean-value k-point, away from Γ, VASP relaxed nine defect structures with PBEsol, and then, with r²SCAN, the best at each charge that the defect held. A relaxation stops, often at its first step in the second functional, once it is predicted to gain under 4 meV more in the first or 8 meV in the second, and that gain is counted. One that runs out of steps may have up to 50 meV left. The size correction (after Kumagai and Oba) uses a static permittivity of 12.7, from our DFT code's perturbation theory with r²SCAN. That functional gives this crystal next to no gap, so the permittivity is a rough one, from a coarse k-mesh that avoids the points of high symmetry, and with the response to a field in HSE06.", "Aligned by the mean electrostatic potential, HSE06's valence-band top lies 0.46 eV below r²SCAN's, and its conduction-band bottom level with r²SCAN's, whose gap is 0.00 eV with the supercell's settings. Since its bands meet or nearly do, r²SCAN's edges needn't be the same states as HSE06's, so whatever rests on them is rough. Unless it is said below, a deep level stays put while those edges move, so its depth changes by that edge's shift.", "The formation energies and levels are from single points in our DFT code with r²SCAN, at the same k-point, on the structures that VASP relaxed: the perfect cell's and the defect's at a charge of +1. The elements' energies are our DFT code's too, as the chemical potentials are. The structures, the spins, the orbitals that decide which states count and the band masses are VASP's. So are r²SCAN's own gap and band edges above.", "The level (+1/0) is shallow: no deeper state of its electron was found by a search that began in PBEsol, and a hydrogen-like model with a calculated band mass of 0.065 free-electron masses binds it by under 0.01 eV.", "At a charge of +1, it has 4 N at 2.10 Å, where In had 4 N at 2.16 Å.", "By these energies the crystal can't form from N₂ at 1000 K and 1 bar (−1.03 eV for N), so the growth that needs the least of that gas is taken, whether or not it is the best.", "Where Zr has a partly filled d or f shell, its levels are less sure, since r²SCAN misplaces such a shell. At a charge of −1 the extra electrons spread widely from each of the search's usual starting structures that settled in PBEsol, whose conduction band lies too low. So three distorted starting structures were relaxed again at a k-point where that band lies 0.83 eV higher. None gave a settled structure with those electrons localised in the gap. A DX centre isn't ruled out.", "With so narrow a gap in r²SCAN the bands are far from parabolic, so the band mass is rough, and so is a shallow level's depth. Only the nearest neighbours are listed, so longer bonds may be left out.", "The remaining notes are on the crystal's structure and ground state.", "The crystal lies 13 meV per atom above another structure of this formula, a measured one (COD 1010169) in space group P6_3mc.", "The ground state's bands, in r²SCAN, touch or overlap only slightly, and that functional can close a real gap."]}, "run_times": {"this_property": ["Our DFT code, r²SCAN single point, 4 runs: from 3 s (2 atoms, 7×7×7 k-mesh) to 20 s (54 atoms, 1 k-point, charged cell) on 4 vCPUs, summing to 40 s.", "Our DFT code, HSE06 single point (2 atoms, 8×8×8 k-mesh): 4 s on 16 vCPUs (AMD EPYC).", "Our DFT code, HSE06 single point with band energies (2 atoms, 8×8×8 k-mesh, bands at 2 k-points): 9 s on 16 vCPUs (AMD EPYC).", "Our DFT code, r²SCAN single point with band energies (2 atoms, 8×8×8 k-mesh, bands at 4 k-points): 4 s on 4 vCPUs (AMD EPYC).", "Our DFT code, r²SCAN DFPT permittivity and Born charges with their ground state, stopped by an error (2 atoms, 6×6×6 k-mesh): 2 s on 16 vCPUs (AMD EPYC).", "Our DFT code, HSE06 DFPT permittivity and Born charges with their ground state (2 atoms, 6×6×6 k-mesh): 2.7 min on 16 vCPUs (Intel Xeon).", "Our DFT code, r²SCAN DFPT Γ-point phonons with their ground state (2 atoms, 6×6×6 k-mesh): 13 s on 4 vCPUs (AMD EPYC).", "pydefect, finite-size charge corrections, 8 runs: 2 s each on 4 vCPUs (AMD EPYC), summing to 16 s.", "Its runs, timed or not, include those on the perfect crystal, and any on an element, but not those behind its hull of competing phases."]}}